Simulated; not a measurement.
{"formula": "NiPt2", "space_group": "Immm", "property": "optical response and colour of a metal", "method": {"name": "r²SCAN", "program": "dft", "known_error": "In our tests on 21 metals, its reflectance near 633 nm missed the measured one by 4 percentage points in the median, but by 19 to 28 in copper, TiN and AuAl₂, and in an earlier test by 38 in VN."}, "notes": ["The spectrum is that of independent particles, without local fields or spin–orbit coupling. The free electrons' damping isn't calculated, but taken as 0.1 eV. The transitions between bands are smeared by 0.1 eV, and their lifetimes, which would smooth peaks and dips, are left out.", "A reflectance is a flat surface's at normal incidence, and the colour is that of its mirror reflection in daylight. They and ε are means over polarisations. The film is free-standing and has that mean ε, and the sunlight is AM1.5G. The sphere is far smaller than the wavelength, and a value for a range is a mean over photon energy.", "These are the figures of the magnetic order that is given, and can change much with that order. The plasma energy and colour can be far off if the moments are false.", "The lowest plasmon is taken as the first energy at which ε₁ rises through zero with an ε₂ under 2, or under 5 if that zero is sharp.", "The remaining notes are on the crystal's structure and ground state.", "r²SCAN can give a metal moments that are too large, or that the real one lacks, and can choose the wrong order."], "caution": "The crystal's structure or ground state is in some doubt; see the notes after the results.", "structure": {"cell": {"a": 2.729, "b": 3.715, "c": 8.269}, "sites": [["Ni", "2a", 0, 0, 0], ["Pt", "4i", 0, 0, 0.3398]], "relaxed_in": "r²SCAN", "starting_structure": "a calculated one from the Alexandria database"}, "values": {"unscreened_plasma_energy_of_free_electrons_eV": 6.58, "least_unscreened_plasma_energy_over_polarisations_eV": 6.12, "polarisation_of_plasmon_and_onset": "along a", "lowest_plasmon_eV": null, "interband_onset_eV": null, "reflectance_percent": {"450 nm": 66, "550 nm": 71, "633 nm": 73, "650 nm": 72}, "permittivity_at_633_nm": {"ε1": -18, "ε2": 26}, "interband_ε2": {"0.5 eV": 96, "0.75 eV": 58, "1 eV": 45, "1.25 eV": 39, "1.5 eV": 32, "2 eV": 24, "3 eV": 11, "5 eV": 5.1}, "plasmonic_quality_−ε1/ε2_at_633_nm": 0.7, "colour_CIELAB": {"L*": 87, "a*": 0, "b*": 5, "C*": 5}, "sunlight_absorbed_by_an_opaque_piece_percent": 26, "daylight_through_a_10_nm_film_percent": 19, "width_of_hyperbolic_range_eV": 0.0, "absorption_of_a_small_sphere_in_water_um2_per_um3": {"400 to 700 nm": 14, "700 to 1350 nm": 3.0}, "mean_interband_ε2_from_800_to_2500_nm": 49}, "ground_state": {"method": "r²SCAN", "program": "dft", "energy_above_hull_meV_per_atom": 55, "magnetic_order": "ferromagnetic"}, "notes_on_the_results": {"notes": ["The free electrons' plasma energy is 6.58 eV (7.3 along a, 6.2 along b and 6.1 along c). The plasmon is given for light polarised along a, where the crystal conducts best. That polarisation's ε₁ first rises through zero at 6.49 eV, but with an ε₂ of 3.9 that is too damped to count as a plasmon. With such a loss a zero counts only if its width is under a fifth of its energy, and this one's width is more than that energy. That polarisation has no plasmon up to 24 eV.", "For light polarised along a, the ε₂ of the transitions between bands is already over 1 at 0.3 eV, the lowest energy that is looked at, so no onset is given.", "The absorption of a small sphere of it in water has no strong, clear peak between 0.5 and 5 eV, but rises to 98 μm² per μm³ by 5 eV. The sphere's plasmon needs ε₁ near −3.5 and a small ε₂.", "From 6.22 eV to 6.68 eV, ε₁ is negative for one polarisation and positive for another, and that is the widest of several such stretches. But to count as hyperbolic it has to be larger in size than ε₂ in both, and no such range is 0.05 eV wide. Within that stretch it comes nearest at 6.40 eV, where ε is −0.07 + 3.9i along a, 0.30 + 3.9i along b and −0.33 + 4.4i along c.", "The remaining notes are on the crystal's structure and ground state.", "The crystal lies 55 meV per atom above another structure of this formula, one from Alexandria in space group I4/mmm."]}, "run_times": {"this_property": ["r²SCAN single point with independent-particle optics (3 atoms, 6,400 k-points, 3,200-point k-mesh for the optics, 59 bands, k·p interpolation between the k-points, spin-polarised): 57 s on 16 vCPUs (AMD EPYC)."]}}